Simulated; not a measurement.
{"formula": "BiSbO4", "space_group": "C2/c", "property": "point defect", "of": {"defect": "interstitial Sb"}, "method": {"name": "HSE06 supercell at one k-point, with the atoms held where r²SCAN left them after a search in PBEsol, and corrected for its size", "program": "VASP 6.6.1, with our DFT code for the band gap and the permittivities, and pydefect 0.10.1 for the correction", "known_error": "This sort of defect wasn't checked systematically, but donors' levels deeper than 0.1 eV were 0.3 eV from measured ones on average, and anion vacancies' 0.5 eV."}, "notes": ["Charges from +5 to +1 were calculated, in a supercell of 60 atoms whose images lie 9.5 Å apart. There, at one mean-value k-point, away from Γ, VASP relaxed 19 defect structures with PBEsol, and then, with r²SCAN, the best at each charge that the defect held. A relaxation stops, often at its first step in the second functional, once it is predicted to gain under 4 meV more in the first or 8 meV in the second, and that gain is counted. One that runs out of steps may have up to 50 meV left. The size correction (after Kumagai and Oba) uses a static permittivity of 15 to 25 by axis.", "Only its likeliest places were calculated, so a lower one may have been missed. Only the nearest neighbours are listed, so longer bonds may be left out.", "In such a compound of Bi, HSE06's gap may be too wide as well as too narrow, and the levels' depths err with it.", "The remaining notes are on the crystal's structure and ground state.", "With spin–orbit coupling a gap in r²SCAN is usually too narrow, so it needn't be nearer the real one than the gap without."], "caution": "Some of these results are doubtful; see the notes after them.", "values": {"host_band_gap_eV": 4.29, "stable_charges": [5, 3, 1, 0], "further_charges_may_be_stable": true, "transition_levels": [{"charges": "+5/+3", "above_valence_band_eV": 1.47, "below_conduction_band_eV": 2.82}, {"charges": "+3/+1", "above_valence_band_eV": 3.35, "below_conduction_band_eV": 0.94}, {"charges": "+1/0", "above_valence_band_eV": null, "below_conduction_band_eV": null}]}, "structure": {"cell": {"a": 12.056, "b": 4.917, "c": 5.507, "beta": 104.96}, "sites": [["Bi", "4e", 0, 0.2379, 0.25], ["Sb", "4c", 0.25, 0.25, 0], ["O", "8f", 0.0963, 0.0921, 0.9614], ["O", "8f", 0.1879, 0.4599, 0.6828]], "relaxed_in": "r²SCAN", "starting_structure": "a measured one from the Crystallography Open Database"}, "ground_state": {"method": "r²SCAN", "program": "our DFT code", "energy_above_hull_meV_per_atom": 0, "magnetic_order": "none"}, "notes_on_the_results": {"notes": ["VASP then ran HSE06 on five of the defect's structures and on the perfect cell, with the atoms held. Those are the states that were stable in r²SCAN or might become so, and the hybrid hasn't tested any other charge. The valence-band top is the perfect cell's highest level, moved by r²SCAN's step from its k-point to the true top, and the gap of 4.3 eV is HSE06's by our DFT code. These values leave out spin–orbit coupling, which narrows the ground state's gap by 0.19 eV.", "As the Fermi level rises through the gap, the defect's charge goes from +5 to +3, then +1, then 0. (+5/+3) lies 1.47 eV above the valence-band top and 2.82 eV below the conduction-band bottom. It takes more than one electron at once (negative U), and there the charge +4 lies 0.76 eV higher. (+3/+1) lies 3.35 eV above the valence-band top and 0.94 eV below the conduction-band bottom. It takes more than one electron at once, but there the charge +2 lies 0.04 eV higher, so near that a negative U isn't shown. (+1/0) isn't settled: at a charge of 0, its electron might trap itself in so polar a crystal, and no distortion that would trap it was calculated. It isn't known whether the defect can turn negative.", "Counting from the valence-band top, the study from r²SCAN's energies, in the same gap, has (+5/+3) at 1.41 eV; (+3/+2) at 3.33 eV; (+2/+1) at 3.38 eV; (+1/0) not settled.", "At a charge of +3, it has 4 O at 1.93 to 2.09 Å, and one Bi atom has moved 1.3 Å away from it. At a charge of +1, it has 4 O at 2.04 to 2.43 Å, and one Bi atom has moved 1.3 Å away from it. At a charge of +5, it has 6 O at 1.93 to 2.03 Å.", "At a charge of +5 the correction for the cell's size is 4.4 eV. It takes the charge as a point, and hasn't been tested here at so high a charge, so what rests on that state is less sure than usual.", "The remaining notes are on the crystal's structure and ground state.", "Without spin–orbit coupling, a wide gap in r²SCAN of an oxide of Bi is typically within about 10% of the measured edge of absorption."]}, "run_times": {"this_property": ["Our DFT code, r²SCAN single point (12 atoms, 60 k-points): 7 s on 4 vCPUs (AMD EPYC).", "Our DFT code, HSE06 single point with band energies (12 atoms, 48 k-points, bands at 1 k-point): 37 s on 16 vCPUs (AMD EPYC).", "Our DFT code, r²SCAN single point with band energies (12 atoms, 120 k-points, bands at 4 k-points): 11 s on 4 vCPUs (AMD EPYC).", "Our DFT code, r²SCAN DFPT Γ-point phonons, permittivity and Born charges with their ground state (12 atoms, 60 k-points, further k-points of its own for the field's response): 15 s on 16 vCPUs (AMD EPYC).", "pydefect, finite-size charge corrections, 30 runs: 2 to 3 s each on 4 vCPUs (AMD EPYC), summing to 73 s.", "Its runs, timed or not, include those on the perfect crystal, and the semilocal search for the defect's structures."]}}